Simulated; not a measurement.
{"formula": "Ba(AsF6)2", "space_group": "P1", "property": "second-order optical susceptibility", "method": {"name": "r²SCAN perturbation theory to third order, for the electrons at low frequency with the ions held, on the structure from r²SCAN+rVV10", "program": "The DFT code, with our own scripts for the figures over directions", "known_error": "In our tests on 17 crystals with gaps over 1.5 eV in r²SCAN, a main entry was typically 15% from the one measured with infrared light and at worst 3 times it, in NaNO₂, and small entries were far rougher."}, "notes": ["The response has local fields but no excitons, and keeps r²SCAN's own gap, which is about 6.5 eV on its k-mesh, though a mesh can miss the band edges.", "d is half of χ⁽²⁾, in Voigt's notation with x along a and y in the plane of a and b. Symmetry, and Kleinman's at low frequency, gives the entries that aren't listed, and all change sign in the inverted crystal.", "A powder's d is Kurtz and Perry's root mean square over orientations, which ignores phase matching. The largest d is a size, without its sign.", "Miller's ratio is the powder's d over the cube of the mean linear susceptibility.", "The remaining notes are on the crystal's structure and ground state.", "The gap of a halide in r²SCAN+rVV10 is typically 25 to 35% too narrow, by our tests."], "structure": {"cell": {"a": 4.907, "b": 5.307, "c": 9.556, "alpha": 76.6, "beta": 74.54, "gamma": 62.52}, "sites": [["Ba", "1a", 0, 0, 0], ["As", "1a", 0.4859, 0.5433, 0.2646], ["As", "1a", 0.9002, 0.6747, 0.7371], ["F", "1a", 0.0508, 0.512, 0.9065], ["F", "1a", 0.1001, 0.8836, 0.7138], ["F", "1a", 0.0845, 0.7476, 0.2861], ["F", "1a", 0.2105, 0.407, 0.652], ["F", "1a", 0.4546, 0.4612, 0.0965], ["F", "1a", 0.4509, 0.2412, 0.3538], ["F", "1a", 0.5191, 0.8523, 0.1496], ["F", "1a", 0.5228, 0.6446, 0.4104], ["F", "1a", 0.5892, 0.9331, 0.8489], ["F", "1a", 0.6913, 0.4653, 0.7942], ["F", "1a", 0.7356, 0.8453, 0.5885], ["F", "1a", 0.8889, 0.3548, 0.2093]], "relaxed_in": "r²SCAN+rVV10", "starting_structure": "a guess, made by putting other elements into another crystal's structure, and relaxing or resizing it with learned potentials"}, "values": {"powder_d_pm_per_V": 0.25, "largest_d_with_pump_and_harmonic_polarised_alike_pm_per_V": 0.4, "light_polarised_for_that_d": "at θ = 89° from z and φ = −90° from x", "d_pm_per_V": {"d22": 0.4, "d16": -0.27, "d14": -0.15, "d23": -0.02, "d33": -0.02, "d32": -0.01, "d13": 0.01, "d11": 0.01, "d31": 0.01, "d12": 0.0}, "refractive_indices_for_light_polarised": {"at θ = 42° from z and φ = −174° from x": 1.423, "at θ = 48° from z and φ = −6° from x": 1.429, "at θ = 84° from z and φ = 89° from x": 1.436}, "miller_ratio_pm_per_V": 0.218}, "ground_state": {"method": "r²SCAN+rVV10", "program": "dft", "energy_above_hull_meV_per_atom": 0, "magnetic_order": "none"}, "run_times": {"this_property": ["r²SCAN DFPT Raman tensors and χ⁽²⁾ with their ground state (15 atoms, 24 k-points, 32-point k-mesh for the density and further k-points of its own for the field's response): 39 s on 16 vCPUs (AMD EPYC)."]}}